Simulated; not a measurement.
{"formula": "SrTeSe2", "space_group": "Cmc2_1", "property": "band gap", "method": {"name": "HSE06, without phonons or spin–orbit coupling, but for the values that name the coupling", "program": "dft", "known_error": "In our tests on 27 semiconductors to which it gave under 1 eV, HSE06 missed the measured gap by 0.2 eV on average."}, "notes": ["HSE06's band edges were sought on its k-mesh, at points where the ground state's bands lie at or near their edges, and where its own levels pointed to a narrower gap. So a place that symmetry doesn't fix is usually taken from those bands, and is only rough.", "The change that spin–orbit coupling makes to the gap is from HSE06 made self-consistent with it.", "In our tests on 16 gaps under 4 eV, HSE06 with the coupling was 0.2 eV narrower than measured on average, and it can be 1 eV narrower in an ionic crystal.", "Coordinates of k are in the reciprocal axes of the conventional cell."], "values": {"band_gap_eV": 0.91, "gap_type": "indirect", "valence_top_at": "zone-boundary point k = (0, 1, 0)", "conduction_bottom_at": "near k = (0, 0.32, 0)", "least_direct_gap_eV": 0.98, "least_direct_gap_at": "zone-boundary point k = (0, 1, 0)", "band_gap_with_spin_orbit_eV": 0.86, "least_direct_gap_with_spin_orbit_eV": 0.95}, "structure": {"cell": {"a": 8.001, "b": 8.857, "c": 7.06}, "sites": [["Sr", "4a", 0, 0.152, 0], ["Te", "4a", 0, 0.246, 0.48], ["Se", "8b", 0.2403, 0.1056, 0.6514]], "relaxed_in": "r²SCAN+rVV10", "starting_structure": "a calculated one from the Alexandria database"}, "ground_state": {"method": "r²SCAN+rVV10", "program": "dft", "energy_above_hull_meV_per_atom": 63, "band_gap_eV": 0.52, "band_gap_with_spin_orbit_eV": 0.46, "magnetic_order": "none"}, "run_times": {"this_property": ["HSE06 single point with band energies, 2 runs (8 atoms, bands at 3 k-points): 15 s (3×3×3 k-mesh) and 23 s (64 k-points) on 16 vCPUs (AMD EPYC).", "HSE06+SOC single point with band energies (8 atoms, 3×3×3 k-mesh, bands at 3 k-points): 1.7 min on 16 vCPUs (AMD EPYC).", "Together these used 37 vCPU-minutes."]}}